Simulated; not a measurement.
{"formula": "YGeSb", "space_group": "Cmcm", "property": "plasma frequency and Fermi velocity", "method": {"name": "r²SCAN", "program": "The DFT code and BoltzTraP2 26.3.1", "known_error": "In our tests on 28 metals, its plasma frequencies missed the measured ones by 13% in the median and were mostly too high, most of all in the magnets Fe and FeSn, at 1.7 and 2.6 times the measured."}, "notes": ["BoltzTraP2 interpolated the bands from 1665 irreducible k-points. The sums over the Fermi surface are at 300 K, without spin–orbit coupling. The plasma frequency is Drude's, unscreened. All electrons are taken to have one mean free path λ, which isn't calculated. Correlations that make electrons heavier are left out."], "values": {"plasma_frequency_eV": 5.12, "rms_fermi_velocity_1e5_m_per_s": 9.79, "resistivity_times_mean_free_path_1e-16_ohm_m2": 20.3, "lowest_plasma_frequency_eV": 2.11, "highest_plasma_frequency_eV": 6.5, "resistivity_times_mean_free_path_along_best_axis_1e-16_ohm_m2": 14.1, "resistivity_times_mean_free_path_along_worst_axis_1e-16_ohm_m2": 74.3}, "structure": {"cell": {"a": 4.318, "b": 16.529, "c": 4.065}, "sites": [["Y", "4c", 0, 0.1, 0.25], ["Ge", "4c", 0, 0.4512, 0.25], ["Sb", "4c", 0, 0.7479, 0.25]], "relaxed_in": "r²SCAN", "starting_structure": "a calculated one from the Alexandria database"}, "ground_state": {"method": "r²SCAN", "program": "dft", "energy_above_hull_meV_per_atom": 142, "magnetic_order": "none"}, "notes_on_the_results": {"notes": ["The plasma frequency is 6.50 eV along a, 5.63 along c and 2.11 along b, with a root mean square of 5.12. On their own k-mesh, these sums have 0.25 states per eV and atom at the Fermi level.", "The resistivity times λ is 14.1 × 10⁻¹⁶ Ω m² along a, 15.7 along c and 74.3 along b, with a harmonic mean of 20.3."]}, "run_times": {"this_property": ["r²SCAN single point with band energies (6 atoms, 320 k-points, bands at 102 k-points): 13 s on 4 vCPUs (AMD EPYC).", "r²SCAN single point with band energies, 6 runs (6 atoms, 320 k-points): from 7 s (bands at 246 k-points) to 18 s (bands at 1,665 k-points) on 16 vCPUs (AMD EPYC), summing to 63 s.", "BoltzTraP2, band interpolation and Boltzmann transport, 4 runs (6 atoms, 4 bands): from 8 s (246 irreducible k-points) to 17 s (1,665 irreducible k-points) on 4 vCPUs (AMD EPYC), summing to 44 s.", "Together these used 21 vCPU-minutes."]}}